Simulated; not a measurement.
{"formula": "InSe", "space_group": "P6_3/mmc", "property": "point defect", "of": {"defect": "Br on Se's site"}, "method": {"name": "r²SCAN+rVV10 supercell at one k-point, searched from several starting structures in PBEsol, corrected for its size, and set against HSE06's band edges", "program": "VASP 6.6.1, with our DFT code for the band edges and the permittivity, and pydefect 0.10.1 for the correction", "known_error": "Twenty donors' levels were 0.15 eV from measured ones on average, but the seven deeper than 0.1 eV were 0.4 off and the worst 1.4; formation energies were 0.5 eV off for Schottky and Frenkel pairs, nearly all in halides, and a like calculation of neutral oxygen vacancies was 0.8 eV off."}, "notes": ["Charges from +1 to −1 were calculated, in a supercell of 56 atoms whose images lie 10.6 Å apart. There, at one mean-value k-point, away from Γ, VASP relaxed nine defect structures with PBEsol, and then, with r²SCAN+rVV10, the best at each charge that the defect held. A relaxation stops, often at its first step in the second functional, once it is predicted to gain under 4 meV more in the first or 8 meV in the second, and that gain is counted. One that runs out of steps may have up to 50 meV left. The size correction (after Kumagai and Oba) uses a static permittivity of 7.4 to 10.5 by axis.", "A DX centre isn't ruled out, since the search has missed that deep state of charge −1 in other such donors. Only the nearest neighbours are listed, so longer bonds may be left out."], "caution": "The crystal's structure or ground state is in some doubt; see the notes after the results.", "values": {"host_band_gap_eV": 1.2, "stable_charges": [1, 0], "transition_levels": [{"charges": "+1/0", "above_valence_band_eV": 1.18, "below_conduction_band_eV": 0.02, "kind": "shallow donor"}], "formation_energy_with_fermi_level_at_valence_band_top_eV": {"+1": -0.01, "0": 1.17, "-1": 2.47}, "formation_energy_with_fermi_level_in_mid_gap_eV": 0.59, "growth_for_these_energies": {"favours_the_defect": "most", "chemical_potentials_from_elements_at_0_K_eV": {"Br": -1.48, "Se": -1.31}, "in_equilibrium_with": ["solid InBr from the Materials Project"]}}, "structure": {"cell": {"a": 4.017, "c": 16.931}, "sites": [["In", "4f", "1/3", "2/3", 0.1677], ["Se", "4f", "1/3", "2/3", 0.5928]], "relaxed_in": "r²SCAN+rVV10", "starting_structure": "a calculated one from the Materials Project"}, "ground_state": {"method": "r²SCAN+rVV10", "program": "our DFT code", "energy_above_hull_meV_per_atom": 0, "magnetic_order": "none"}, "notes_on_the_results": {"notes": ["Aligned by the mean electrostatic potential, HSE06's valence-band top lies 0.18 eV below r²SCAN+rVV10's, and its conduction-band bottom 0.17 eV above r²SCAN+rVV10's, whose gap is 0.84 eV with the supercell's settings. Unless it is said below, a deep level stays put while those edges move, so its depth changes by that edge's shift.", "The level (+1/0) is shallow: no deeper state of its electron was found by a search that began in PBEsol, and a hydrogen-like model with a calculated band mass of 0.13 free-electron masses binds it by roughly 0.021 eV. No negative state was found to be stable in the gap (though the crossing (+1/−1) lies only 0.04 eV inside the conduction band).", "At a charge of +1, it has 3 In at 2.81 Å, where Se had 3 In at 2.64 Å.", "At a charge of −1 it or the atoms near it can rearrange, but the best such structure that was found misses being stable by 0.11 eV where it comes nearest: it has 2 In at 2.66 to 2.88 Å, where Se had 3 In at 2.64 Å, and lies 0.9 Å off the site.", "Br₂ is taken as no richer than at 1000 K and 1 bar, and all else is at 0 K. With the Fermi level less than 0.01 eV above the valence-band top its energy is below zero, so it would form until it had pushed the Fermi level back.", "The remaining notes are on the crystal's structure and ground state.", "At its size, the gap in r²SCAN+rVV10 is typically 20 to 40% too narrow, by our tests, and can be under half the real one."]}, "run_times": {"this_property": ["Our DFT code, r²SCAN single point, 2 runs (8 atoms): 5 s (72 k-points) and 9 s (243 k-points) on 4 vCPUs (Intel Xeon 6975P-C).", "Our DFT code, r²SCAN single point with band energies, 3 runs (8 atoms): from 6 s (98 k-points, bands at 4 k-points) to 9 s (128 k-points, bands at 78 k-points) on 4 vCPUs, summing to 23 s.", "Our DFT code, HSE06 single point (8 atoms, 98 k-points): 26 s on 16 vCPUs (AMD EPYC).", "Our DFT code, r²SCAN DFPT Γ-point phonons, permittivity and Born charges with their ground state (8 atoms, 128 k-points, 128-point k-mesh for the density and further k-points of its own for the field's response): 24 s on 16 vCPUs (AMD EPYC).", "pydefect, finite-size charge corrections, 8 runs: 2 to 3 s each on 4 vCPUs (AMD EPYC), summing to 17 s.", "Its runs, timed or not, include those on the perfect crystal, and any on an element, but not those behind its hull of competing phases."]}}